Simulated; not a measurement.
{"formula": "MgZn2S3", "space_group": "Cmc2_1", "property": "surface energy and band edges", "of": {"face": "(1 0 0)", "termination": "ZnS, with MgS at 1.99 Å beneath it as cut"}, "method": {"name": "r²SCAN on a slab, with HSE06 for the band edges that are marked so", "program": "dft", "known_error": "In our tests on ten faces, ionisation energies were on average 0.4 eV off in HSE06 and 0.8 in r²SCAN, and up to 1.1 and 1.7 too low (MgO), and seven faces' affinities 0.3 and 0.4 eV off on average, and up to 0.9 and 1.2; the surface energy is untested."}, "notes": ["The cut breaks 9.4 Zn–S (2.34 Å) bonds per nm², for the two new faces together.", "The slab is bare and stoichiometric. A learned potential (PET-OMat) chose its cut and starting positions, from which r²SCAN relaxed it, with its middle held. A reconstruction may have been missed.", "The remaining notes are on the crystal's structure and ground state.", "The gap in r²SCAN is typically 20 to 30% too narrow, by our tests."], "values": {"surface_energy_J_per_m2": 0.49, "ionisation_energy_eV": 6.66, "electron_affinity_eV": 3.41, "ionisation_energy_hse06_eV": 7.09, "electron_affinity_hse06_eV": 3.25, "gap_at_face_eV": 3.25, "tensile_surface_stress_averaged_over_directions_N_per_m": -0.1, "outer_atoms_move_out_from_slab_middle_A": {"Zn": -0.43, "S": 0.08}}, "structure": {"cell": {"a": 11.644, "b": 6.723, "c": 6.317}, "sites": [["Mg", "4a", 0, 0.1704, 0], ["Zn", "8b", 0.1686, 0.3349, 0.4986], ["S", "4a", 0, 0.1779, 0.6125], ["S", "8b", 0.1726, 0.3394, 0.1278]], "relaxed_in": "r²SCAN", "starting_structure": "a calculated one from the Alexandria database", "slab": {"atoms": 36, "thickness_A": 17.5, "surface_cell": {"a": 6.32, "b": 6.72, "gamma": 90.0}}}, "ground_state": {"method": "r²SCAN", "program": "dft", "energy_above_hull_meV_per_atom": 17, "magnetic_order": "none"}, "run_times": {"this_property": ["The learned potential PET-OMat, first guess at the structure, which DFT may not use (12 atoms): 14 s on 4 vCPUs (AMD EPYC).", "The learned potential PET-OMat, screening and relaxations of candidate slabs, 3 runs (at most 128 atoms): from 39 s (1 face) to 3.7 min (12 faces) on 16 vCPUs, summing to 5.3 min.", "r²SCAN relaxation in a fixed cell (24 atoms, 9 k-points, cell with vacuum, 4 steps): 38 s on 4 vCPUs (Intel Xeon 6975P-C).", "r²SCAN single point, 4 runs: from 8 s (12 atoms, 64 k-points) to 18 s (12 atoms, 60 k-points) on 4 vCPUs, summing to 57 s.", "r²SCAN relaxation in a fixed cell, 7 runs (cell with vacuum): from 18 s (24 atoms, 9 k-points, 4 steps) to 44 s (72 atoms, 6 k-points, 5 steps) on 16 vCPUs (Intel Xeon), summing to 3.5 min.", "r²SCAN single point, 6 runs (cell with vacuum): from 9 s (24 atoms, 4 k-points) to 67 s (48 atoms, 4 k-points) on 4 vCPUs, summing to 2.6 min.", "r²SCAN single point, 6 runs (cell with vacuum): from 16 s (36 atoms, 12 k-points) to 44 s (72 atoms, 8 k-points) on 16 vCPUs (Intel Xeon), summing to 3.1 min.", "r²SCAN single point with band energies, 4 runs (cell with vacuum): from 40 s (36 atoms, 12 k-points, bands at 16 k-points) to 88 s (72 atoms, 8 k-points, bands at 14 k-points) on 16 vCPUs (Intel Xeon), summing to 3.8 min.", "r²SCAN single point with band energies, 2 runs (12 atoms, bands at 1 k-point): 9 s (3×3×3 k-mesh) and 11 s (36 k-points) on 4 vCPUs (Intel Xeon).", "HSE06 single point (12 atoms, 3×3×3 k-mesh): 10 s on 16 vCPUs (AMD EPYC).", "HSE06 single point, 4 runs (4 k-points, cell with vacuum): from 14 s (24 atoms) to 1.8 min (48 atoms) on 16 vCPUs, summing to 2.8 min.", "Together these used 5.3 vCPU-hours.", "These runs were for 4 cuts of its faces together."]}}